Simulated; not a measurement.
{"material": "amorphous GaLaO₃ on GaN", "family": "amorphous insulators on GaN and silicon carbide", "design": {"channel": "GaN", "host": "Ga", "guest": "La", "share": 0.5, "nitrogen": 0}, "what": "one cell of amorphous GaLaO₃", "formula": "Ga21La21O63", "method": "Quenched from the melt with the learned potential PET-MAD, which also gave the vibrations, and relaxed with its cell in r²SCAN (our DFT code). The gap with vibrations is from one snapshot, so its difference from the gap at rest is noisy. A gap is at Γ. It passes over one filled level for every 20 anions, and up to as many empty ones that are spread over fewer than ten atoms. The optical permittivity is from r²SCAN in VASP.", "check_against_measurements": {"summary": "Barriers for holes were compared with 18 photoemission values from three groups, mostly of simple oxides on GaN. A change of insulator within one group's values was 0.63 eV off, against 1.03 eV for predicting no change, but among the metal oxides alone it was hardly better than predicting no change. Barriers for electrons failed the same check (1.6 eV off, no better than no change), and oxynitrides, the interface's own dipole and the other properties are unchecked.", "properties": {"barrier for holes": {"bar": "missed, with an error in a change of 0.63 eV, where 0.5 was allowed and predicting no change gives 1.03", "least_change_taken_as_resolved": "0.65 eV"}}, "failed": {"barrier for electrons": "an error in a change of 1.63 eV, against a bar of 0.50 and 1.60 for predicting no change"}}, "known_limit": "Against 12 measured cases on GaN and SiC, ten of this method's conduction edges were within about 0.8 eV, as often high as low. MgO's was about 3 eV too low, and that of an oxide of Al and Ti 1.5 eV too high. So a change in the barrier for electrons between insulators was no better than predicting none.", "caveats": ["By our own rule, a cell is partly crystallised if its cations' strongest Bragg peak is over half a perfect crystal's. Glassy ones have 0.15 to 0.4 of it, and some lie between.", "The hybrid's gaps of these glasses can miss those of real films by about 2 eV either way. Silica's is 9.9 eV against a measured 8.9 (Afanas'ev and Stesmans, 2000), and MgO's barriers on GaN are 2.3 eV for holes and 0.1 for electrons, against a measured 1.2 and 2.8 (Supardan and colleagues, 2019)."], "quench_ps": 14.4, "partly_crystallised": false, "density_g_cm3": 5.572, "optical_permittivity_zz": 3.756, "gap_ev": {"r2scan": 3.45, "hse06": 4.458, "dielectric_dependent_pbe0": 5.338, "dielectric_dependent_pbe0_with_vibrations": 5.004}, "cations": {"Ga": {"anions_around": 4.143, "median_bond_angstrom": 1.857}, "La": {"anions_around": 6.619, "median_bond_angstrom": 2.487}}, "largest_force_left_ev_angstrom": 0.036, "structure_from_learned_potential": {"lattice_angstrom": [[11.715, 0.0, 0.0], [0.0, 11.715, 0.0], [0.0, 0.0, 11.715]], "sites_fractional": [["O", 0.2211, 0.9719, 0.4582], ["La", 0.1126, 0.6079, 0.0828], ["O", 0.8333, 0.4766, 0.7862], ["O", 0.7522, 0.7641, 0.5845], ["O", 0.6377, 0.6396, 0.7829], ["O", 0.6889, 0.7594, 0.3469], ["Ga", 0.7876, 0.6203, 0.8292], ["Ga", 0.1059, 0.5945, 0.5386], ["La", 0.5141, 0.8772, 0.3163], ["Ga", 0.4018, 0.6304, 0.461], ["Ga", 0.6709, 0.2419, 0.779], ["Ga", 0.771, 0.6711, 0.4601], ["Ga", 0.7603, 0.8949, 0.297], ["O", 0.2991, 0.8921, 0.6653], ["O", 0.0373, 0.7426, 0.5403], ["O", 0.0697, 0.5135, 0.9169], ["Ga", 0.9657, 0.4264, 0.8488], ["O", 0.6181, 0.1003, 0.7413], ["O", 0.4312, 0.5829, 0.2931], ["La", 0.8055, 0.6778, 0.1692], ["O", 0.7959, 0.9671, 0.9311], ["O", 0.8636, 0.1789, 0.1611], ["La", 0.5969, 0.7853, 0.9494], ["Ga", 0.0059, 0.7277, 0.6969], ["O", 0.4125, 0.1237, 0.6021], ["O", 0.1252, 0.1346, 0.2928], ["O", 0.7802, 0.6055, 0.986], ["O", 0.7487, 0.2844, 0.4355], ["O", 0.025, 0.3328, 0.7344], ["La", 0.8367, 0.3792, 0.5872], ["La", 0.4478, 0.0022, 0.7607], ["Ga", 0.9538, 0.2037, 0.8044], ["O", 0.2059, 0.2875, 0.9448], ["La", 0.7802, 0.9778, 0.7172], ["O", 0.7699, 0.0459, 0.5368], ["O", 0.3612, 0.3557, 0.6903], ["O", 0.7174, 0.5269, 0.4956], ["O", 0.1804, 0.8958, 0.2181], ["Ga", 0.3507, 0.8953, 0.5173], ["O", 0.2094, 0.1582, 0.7302], ["La", 0.2634, 0.7445, 0.7978], ["O", 0.3155, 0.5912, 0.0667], ["La", 0.7924, 0.4047, 0.045], ["La", 0.0499, 0.2381, 0.128], ["O", 0.4251, 0.3821, 0.9881], ["La", 0.2635, 0.4379, 0.3352], ["O", 0.4604, 0.4766, 0.4767], ["Ga", 0.9818, 0.4992, 0.3314], ["O", 0.5134, 0.2395, 0.3603], ["O", 0.4156, 0.8325, 0.8968], ["Ga", 0.445, 0.1746, 0.2379], ["O", 0.7156, 0.8652, 0.1409], ["O", 0.3512, 0.0682, 0.922], ["La", 0.3016, 0.9211, 0.055], ["O", 0.0836, 0.8498, 0.7591], ["O", 0.4856, 0.6829, 0.5951], ["O", 0.3594, 0.7763, 0.4123], ["O", 0.453, 0.8068, 0.1377], ["O", 0.3408, 0.2855, 0.1992], ["O", 0.1149, 0.5872, 0.2968], ["Ga", 0.225, 0.0154, 0.3077], ["O", 0.1113, 0.6028, 0.7014], ["O", 0.6357, 0.3346, 0.6585], ["O", 0.9977, 0.4886, 0.4961], ["O", 0.3648, 0.5592, 0.8189], ["O", 0.4993, 0.9455, 0.5018], ["Ga", 0.217, 0.139, 0.8917], ["La", 0.6089, 0.4144, 0.356], ["Ga", 0.6155, 0.7456, 0.6581], ["La", 0.7243, 0.0672, 0.0834], ["O", 0.8899, 0.6465, 0.3558], ["O", 0.9754, 0.7521, 0.1324], ["Ga", 0.1032, 0.2314, 0.421], ["La", 0.0542, 0.7895, 0.3316], ["O", 0.3752, 0.0335, 0.2544], ["Ga", 0.4317, 0.6533, 0.1562], ["O", 0.6306, 0.3855, 0.1493], ["Ga", 0.4226, 0.5398, 0.96], ["O", 0.9041, 0.4836, 0.1869], ["O", 0.2543, 0.5683, 0.4998], ["O", 0.0402, 0.341, 0.3247], ["Ga", 0.5484, 0.2997, 0.0451], ["La", 0.5928, 0.1349, 0.5136], ["O", 0.2342, 0.2865, 0.4852], ["Ga", 0.3086, 0.2316, 0.6137], ["O", 0.1189, 0.0631, 0.9936], ["O", 0.8865, 0.738, 0.7965], ["O", 0.5336, 0.1567, 0.1065], ["O", 0.1694, 0.4144, 0.139], ["O", 0.6731, 0.0265, 0.3057], ["O", 0.1727, 0.7896, 0.9697], ["La", 0.9973, 0.9017, 0.942], ["O", 0.9367, 0.2934, 0.9416], ["O", 0.9063, 0.9234, 0.3311], ["O", 0.8182, 0.2158, 0.7315], ["La", 0.8616, 0.1249, 0.3813], ["La", 0.2064, 0.4223, 0.7765], ["Ga", 0.2886, 0.3465, 0.0655], ["O", 0.9836, 0.0538, 0.7857], ["O", 0.5383, 0.6112, 0.0369], ["O", 0.6598, 0.2778, 0.9326], ["La", 0.1142, 0.0074, 0.6334], ["O", 0.0117, 0.153, 0.5181], ["O", 0.6093, 0.868, 0.7582], ["La", 0.5115, 0.486, 0.6672]]}, "structure_after_r2scan": {"lattice_angstrom": [[12.085, -0.125, -0.162], [-0.125, 11.614, 0.041], [-0.162, 0.041, 11.446]], "sites_fractional": [["O", 0.2267, 0.9813, 0.4602], ["La", 0.1108, 0.6013, 0.0936], ["O", 0.8461, 0.485, 0.7644], ["O", 0.7497, 0.7655, 0.579], ["O", 0.6439, 0.6328, 0.7822], ["O", 0.6833, 0.7592, 0.3308], ["Ga", 0.7918, 0.6161, 0.8264], ["Ga", 0.1116, 0.6076, 0.5285], ["La", 0.5155, 0.883, 0.3262], ["Ga", 0.398, 0.6317, 0.4629], ["Ga", 0.6818, 0.2424, 0.7833], ["Ga", 0.766, 0.6764, 0.4489], ["Ga", 0.7526, 0.8895, 0.2659], ["O", 0.3014, 0.89, 0.6707], ["O", 0.0451, 0.7575, 0.5413], ["O", 0.0701, 0.5104, 0.9212], ["Ga", 0.9646, 0.4277, 0.8444], ["O", 0.6266, 0.0957, 0.7608], ["O", 0.4241, 0.5779, 0.302], ["La", 0.8125, 0.6697, 0.1575], ["O", 0.819, 0.9765, 0.9287], ["O", 0.8564, 0.1892, 0.1507], ["La", 0.5934, 0.7767, 0.9478], ["Ga", 0.0092, 0.7269, 0.7005], ["O", 0.4104, 0.1294, 0.6175], ["O", 0.1534, 0.1606, 0.2876], ["O", 0.7858, 0.5786, 0.9823], ["O", 0.7363, 0.2844, 0.4338], ["O", 0.0241, 0.3344, 0.7283], ["La", 0.8341, 0.3908, 0.575], ["La", 0.4523, 0.0001, 0.7688], ["Ga", 0.9538, 0.2021, 0.7929], ["O", 0.2131, 0.2988, 0.9563], ["La", 0.7815, 0.9742, 0.7127], ["O", 0.7512, 0.0451, 0.5296], ["O", 0.3531, 0.3565, 0.7008], ["O", 0.714, 0.5288, 0.4792], ["O", 0.168, 0.9125, 0.2171], ["Ga", 0.3484, 0.9001, 0.52], ["O", 0.2008, 0.162, 0.736], ["La", 0.262, 0.7429, 0.8055], ["O", 0.3176, 0.549, 0.0686], ["La", 0.806, 0.38, 0.0675], ["La", 0.0585, 0.2364, 0.1198], ["O", 0.4351, 0.3745, 0.9733], ["La", 0.2704, 0.4261, 0.356], ["O", 0.4463, 0.4629, 0.4813], ["Ga", 0.9856, 0.4975, 0.3375], ["O", 0.5109, 0.2285, 0.3665], ["O", 0.4189, 0.8352, 0.9041], ["Ga", 0.4477, 0.1779, 0.2313], ["O", 0.7119, 0.8504, 0.1088], ["O", 0.346, 0.0661, 0.9231], ["La", 0.303, 0.9206, 0.0631], ["O", 0.0874, 0.8476, 0.7718], ["O", 0.4968, 0.6742, 0.5869], ["O", 0.3593, 0.7804, 0.4153], ["O", 0.4364, 0.7986, 0.155], ["O", 0.3727, 0.3145, 0.203], ["O", 0.1137, 0.5947, 0.3196], ["Ga", 0.2297, 0.0272, 0.3074], ["O", 0.1134, 0.608, 0.7], ["O", 0.6298, 0.3338, 0.6638], ["O", 0.9965, 0.5004, 0.503], ["O", 0.367, 0.5668, 0.815], ["O", 0.4938, 0.9524, 0.5098], ["Ga", 0.2227, 0.1492, 0.899], ["La", 0.5923, 0.4138, 0.3543], ["Ga", 0.6204, 0.7406, 0.6556], ["La", 0.7216, 0.071, 0.0625], ["O", 0.8867, 0.6545, 0.3531], ["O", 0.9777, 0.7522, 0.1209], ["Ga", 0.093, 0.2243, 0.4232], ["La", 0.0418, 0.8052, 0.3277], ["O", 0.3737, 0.0373, 0.2485], ["Ga", 0.4244, 0.6433, 0.1597], ["O", 0.6357, 0.3904, 0.1525], ["Ga", 0.4282, 0.5309, 0.9544], ["O", 0.9272, 0.4934, 0.1826], ["O", 0.2584, 0.5709, 0.5146], ["O", 0.004, 0.3276, 0.3425], ["Ga", 0.554, 0.3046, 0.0429], ["La", 0.5888, 0.1486, 0.5317], ["O", 0.2168, 0.2843, 0.5014], ["Ga", 0.302, 0.2279, 0.6267], ["O", 0.1192, 0.0738, 0.9946], ["O", 0.8887, 0.7384, 0.7944], ["O", 0.5345, 0.1589, 0.1022], ["O", 0.1688, 0.4028, 0.1635], ["O", 0.6726, 0.0212, 0.2734], ["O", 0.1849, 0.7759, 0.9857], ["La", 0.0008, 0.9026, 0.9496], ["O", 0.9372, 0.2917, 0.9345], ["O", 0.8938, 0.9274, 0.3033], ["O", 0.8185, 0.2201, 0.7204], ["La", 0.8429, 0.1275, 0.374], ["La", 0.1994, 0.427, 0.7701], ["Ga", 0.2962, 0.3731, 0.0757], ["O", 0.9794, 0.0517, 0.7714], ["O", 0.5301, 0.6104, 0.0444], ["O", 0.6712, 0.2729, 0.9407], ["La", 0.1155, 0.0005, 0.6345], ["O", 0.0097, 0.1168, 0.4976], ["O", 0.6114, 0.8627, 0.7574], ["La", 0.5035, 0.4797, 0.6737]]}, "run_times": ["r²SCAN and HSE06 on the channel's crystal in our DFT code (4 atoms): 11 s on 16 vCPUs (Intel Xeon).", "melt, quench and vibrations of the glass with PET-MAD, 6 runs (105 atoms): 1,977 to 2,139 s each on 4 vCPUs (AMD EPYC).", "r²SCAN relaxation of the glass in our DFT code, 6 runs (105 atoms): 121 to 1,697 s each on 16 vCPUs (AMD EPYC).", "levels of the glass in our DFT code, once with HSE06 and twice with dielectric-dependent PBE0, 6 runs (105 atoms): 342 to 593 s each on 16 vCPUs (AMD EPYC, Intel Xeon).", "melt and quench of the insulator on the channel with PET-MAD, 10 runs (287 atoms): 751 to 4,426 s each on 16 vCPUs (AMD EPYC, Intel Xeon).", "r²SCAN relaxation of the stack in our DFT code, 10 runs (377 atoms): 345 to 1,064 s each on 16 vCPUs (AMD EPYC, Intel Xeon)."]}